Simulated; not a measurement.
{"formula": "Th2CBr3", "space_group": "C2/m", "property": "spin–orbit splittings at the band edges", "method": {"name": "r²SCAN with spin–orbit coupling", "program": "dft", "known_error": "In our tests on 11 semiconductors with no atom heavier than tellurium, r²SCAN's split-off energies were typically 5% under the measured ones (in Carrier and Wei, arXiv:cond-mat/0403409), while its gaps are usually too narrow, and its spin splittings have had only one test against measurement (Sakano et al., arXiv:1205.3005)."}, "notes": ["The bands, and so the gap, were made self-consistent with spin–orbit coupling, with no atom moved.", "The crystal has an inversion, which with time reversal keeps every level twofold, so no band's spins are split.", "Coordinates of k are in the reciprocal axes of the conventional cell."], "caution": "The crystal's structure or ground state is in some doubt; see the notes after the results.", "values": {"r²SCAN_gap_without_the_coupling_eV": 0.22, "r²SCAN_gap_with_the_coupling_eV": 0.18, "valence_top_at": "near k = (0, 0.5, 0.17)", "conduction_bottom_at": "zone-boundary point k = (0, 0, 0.5)", "valence_spin_splitting_meV": 0, "valence_spin_splitting_coefficient_α_eV_Å": 0, "conduction_spin_splitting_meV": 0, "conduction_spin_splitting_coefficient_α_eV_Å": 0}, "structure": {"cell": {"a": 16.837, "b": 4.155, "c": 11.111, "beta": 119.08}, "sites": [["Th", "4i", 0.0826, 0, 0.4531], ["Th", "4i", 0.3692, 0, 0.2187], ["C", "4i", 0.0781, 0, 0.6635], ["Br", "4i", 0.1615, 0, 0.018], ["Br", "4i", 0.267, 0, 0.3821], ["Br", "4i", 0.4499, 0, 0.7743]], "relaxed_in": "r²SCAN+rVV10", "starting_structure": "a calculated one from the Alexandria database"}, "ground_state": {"method": "r²SCAN+rVV10", "program": "dft", "energy_above_hull_meV_per_atom": 4, "magnetic_order": "none"}, "notes_on_the_results": {"notes": ["Without the coupling, neither edge is a threefold level that lies clear of the other bands, so no split-off energy is given.", "The remaining notes are on the crystal's structure and ground state.", "The crystal's strongest bonds, judged by their lengths, formed layers before its relaxation, and now form a three-dimensional network.", "In r²SCAN+rVV10, a gap as narrow as this crystal's is often half the real one, or less."]}, "run_times": {"this_property": ["r²SCAN single point, 2 runs (12 atoms): 12 s (36 k-points) and 37 s (120 k-points) on 4 vCPUs (Intel Xeon).", "r²SCAN single point with band energies, 3 runs (12 atoms, 81 k-points): from 12 s (bands at 30 k-points) to 21 s (bands at 140 k-points) on 16 vCPUs (Intel Xeon), summing to 46 s.", "r²SCAN+SOC single point with band energies (12 atoms, 54 k-points, with a search for the band edges over many further k-points): 20 s on 16 vCPUs (Intel Xeon).", "Together these used 21 vCPU-minutes."]}}